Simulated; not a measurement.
{"formula": "CsTl2In3I6", "space_group": "C2/m", "property": "orbital make-up of the electronic states", "method": {"name": "r²SCAN+rVV10, with Löwdin's projections of the states", "program": "our DFT code", "known_error": "In our tests on 61 crystals, our DFT code and VASP agreed within 0.05 eV on a centre and 1 point on a share nine times in ten, but another choice of orbitals often changes a share by 10 to 60% of itself, and typically moves a centre by 0.1 eV, or by 0.3 for an early metal's d and 0.7 for a metal's p."}, "notes": ["Our DFT code projects the states on free atoms' orbitals, made orthogonal by Löwdin's method, and our own script averages over energy, so counts and shares are approximate.", "A shell's centre is the mean energy of the middle 80% of its filled states, over all its element's atoms, and its marks are the means around their 10% and 90% points. Its count includes its share of the bonds, so a formally empty shell has one too.", "Energies are from the valence-band top, and states are counted down to −17 eV. A shell may have gaps between its marks, so its centre is a mean and needn't be a level. Weight in a distant band can pull a mark far out, and the centre too.", "The shares of the highest filled and the lowest empty state are means over any states that are degenerate with them. Those within 0.3 eV can differ, since a flatter band nearby can outweigh that state.", "The rest of the states lies in shells that aren't named, such as most elements' outer s, or in no orbital, as between the atoms. Most metals' empty p shells aren't projected on, so their neighbours' counts and shares take in part of that weight.", "The empty d shell of Cs isn't projected on, so the other atoms' shares take in part of that weight.", "These states are calculated without spin–orbit coupling, which would split Cs 5p, I 5p, In 5p and Tl 6p.", "The remaining notes are on the crystal's structure and ground state.", "Without spin–orbit coupling, the gap in r²SCAN+rVV10 of a halide of Tl or Pb is typically about 10% too narrow.", "With spin–orbit coupling a gap in r²SCAN+rVV10 is usually too narrow, so it needn't be nearer the real one than the gap without."], "caution": "The crystal's structure or ground state is in some doubt; see the notes after the results.", "structure": {"cell": {"a": 20.528, "b": 5.329, "c": 8.895, "beta": 90.53}, "sites": [["Cs", "2a", 0, 0, 0], ["Tl", "4i", 0.3148, 0, 0.5666], ["In", "2c", 0, 0, 0.5], ["In", "4i", 0.3446, 0, 0.0701], ["I", "4i", 0.1454, 0, 0.6834], ["I", "4i", 0.1973, 0, 0.1702], ["I", "4i", 0.4607, 0, 0.7234]], "relaxed_in": "r²SCAN+rVV10", "starting_structure": "a calculated one from the Alexandria database"}, "values": {"filled_shells": {"Cs 5p": {"electrons_per_atom": 6.0, "centre_eV": -8.47, "lower_mark_eV": -8.5, "upper_mark_eV": -8.4}, "Tl 6s": {"electrons_per_atom": 1.9, "centre_eV": -4.9, "lower_mark_eV": -5.9, "upper_mark_eV": -1.5}, "Tl 6p": {"electrons_per_atom": 1.0, "centre_eV": null, "lower_mark_eV": null, "upper_mark_eV": -1.5}, "In 5s": {"electrons_per_atom": 1.9, "centre_eV": -3.07, "lower_mark_eV": -4.8, "upper_mark_eV": -0.4}, "In 5p": {"electrons_per_atom": 1.0, "centre_eV": null, "lower_mark_eV": null, "upper_mark_eV": -1.5}, "I 5p": {"electrons_per_atom": 5.3, "centre_eV": -2.2, "lower_mark_eV": -4.0, "upper_mark_eV": -1.0}}, "shares_within_0.3_eV_of_the_valence_band_top_percent": {"I 5p": 56, "In 5s": 40, "In 5p": 1, "Tl 6p": 1, "the rest": 2}, "shares_within_0.3_eV_of_the_conduction_band_bottom_percent": {"In 5p": 43, "Tl 6p": 38, "I 5p": 5, "the rest": 13}, "shares_of_the_highest_filled_state_percent": {"I 5p": 59, "In 5s": 38, "In 5p": 1, "the rest": 2}, "shares_of_the_lowest_empty_state_percent": {"In 5p": 48, "Tl 6p": 33, "I 5p": 4, "the rest": 15}}, "ground_state": {"method": "r²SCAN+rVV10", "program": "our DFT code", "energy_above_hull_meV_per_atom": 45, "magnetic_order": "none"}, "notes_on_the_results": {"notes": ["Part of Tl 6p lies far down, among the s bands, which pull its lower mark down to −12.5 eV, and can pull its centre too, which comes out at −4.12 eV, so neither is given as a value.", "Part of In 5p lies far down, among the s bands, which pull its lower mark down to −12.5 eV, and can pull its centre too, which comes out at −3.86 eV, so neither is given as a value.", "The highest energy at which Cs 5p holds most of the states is −8.36 eV, and the next band begins 2.35 eV above that.", "The remaining notes are on the crystal's structure and ground state.", "The crystal's relaxation moved far from the starting structure."]}, "run_times": {"this_property": ["Our DFT code, r²SCAN+rVV10 single point with density of states (12 atoms, 75 k-points, 847-point k-mesh for the density of states): 3.1 min on 16 vCPUs (Intel Xeon)."]}}